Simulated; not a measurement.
{"material": "amorphous Zr₉₀Hf₁₀ oxide", "family": "amorphous high-κ oxides", "design": {"base": "Zr", "second": "Hf", "second_percent": 10, "third": null, "third_percent": 0, "fourth": null, "fourth_percent": 0, "nitrogen": 0}, "nominal_atomic_percent": {"Hf": 3.33, "O": 66.67, "Zr": 30.0}, "method": "One cell of this glass, which learned potentials quenched from the melt and DFT then relaxed. One cell's values scatter about the glass's. Springs kept the hot anions from pairing. So fast a quench leaves more disorder than a real glass has, and the composition may really crystallise or unmix. VASP then calculated the cells in r²SCAN+rVV10 at one k-point, without spin. A cell counts as relaxed if no force is over 0.15 eV/Å. A learned potential proposes how the ions follow a strain or a field, and directions in which it slides are pinned. That can leave one cell's modulus a fifth too high. The moduli are Voigt's averages, an upper bound. Neighbours are counted within 1.32 times the cation's usual distance to its three nearest anions, and their means are over the cations. The mean bond length averages each kind of bond's median. The formation energy is from the elements' crystals and molecules, whose runs had their own cutoff and k-meshes, with no correction. The electrons' responses are plain r²SCAN's. The spectrum is of independent electrons on a finer mesh, with the empty bands raised by HSE06's shift. Tauc's line is fitted where α is 30,000 to 200,000 per cm, and no gap is given where it ends well below the cells' lowest transitions. The index is at 633 nm, from ε∞ in a finite field, with that spectrum's dispersion.", "check_against_measurements": {"summary": "Against measurements on dense films and bulk glasses of oxides and oxynitrides, this method's mean error, and its root-mean-square error in a change, were: density 1% low and 5% (45 cases); Young's modulus 18% low and 21% (29 cases); index 1% high and 3% (34 cases); dielectric constant κ 3% low and 37% (76 cases); Tauc gap 13% low and 23% (31 cases, and 1 with no value). Over amorphous materials of all sorts, they were 1% high and 2% for 50 bond lengths, and 1% high and 13% for 53 coordination numbers. No formation energy or thermal conductivity was compared.", "properties": {"density": {"bar": "met", "least_change_taken_as_resolved": "12%"}, "Young's modulus": {"bar": "missed, with an error in a change of 21% (23% among films), against a bar of 11% and 64% for predicting no change", "least_change_taken_as_resolved": "26%"}, "refractive index": {"bar": "missed, with an error in a change of 4.1% among films, against a bar of 3.5% and 19% for predicting no change", "least_change_taken_as_resolved": "7%"}, "dielectric constant κ": {"bar": "missed, with an error in a change of 37% (45% among films), against a bar of 15% and 90% for predicting no change", "least_change_taken_as_resolved": "57%"}, "Tauc gap": {"bar": "missed, with an error in a change of 23%, against a bar of 9% and 39% for predicting no change", "least_change_taken_as_resolved": "26%"}, "mean bond length": {"bar": "missed, with an error in a change of 2.7% among films, against a bar of 2% and 22% for predicting no change", "least_change_taken_as_resolved": "4%"}, "mean coordination number": {"bar": "missed, with an error in a change of 13% (15% among films), against a bar of 10% and 69% for predicting no change", "least_change_taken_as_resolved": "17%"}}}, "known_limit": "In the comparison with measurements, five of nine films with much La or Zr had a calculated κ of 1.6 to 1.8 times the measured one, though two of LaLuO₃ had a third too little. So a rise in κ that comes from adding either may not be real.", "atoms_in_the_cell": {"Hf": 3, "O": 66, "Zr": 30}, "density_g_per_cm3": 6.014, "youngs_modulus_gpa": 161.298, "mean_coordination": 6.606, "mean_bond_length_angstrom": 2.126, "formation_energy_ev_per_atom": -3.685, "static_dielectric_constant": 26.113, "refractive_index": 2.217, "tauc_gap_ev": 5.124, "bulk_modulus_gpa": 139.002, "shear_modulus_gpa": 61.725, "electronic_dielectric_constant": 4.747, "hse06_gap_between_levels_at_gamma_ev": 5.114, "failures": [], "structure_from_the_learned_potential": {"cubic_cell_side_angstrom": 10.622, "positions_angstrom": {"Hf": [[10.504, 7.465, 5.971], [9.908, 7.272, 2.687], [8.139, 3.988, 2.055]], "O": [[7.176, 2.207, 1.988], [9.555, 5.786, 6.908], [4.452, 7.645, 6.979], [7.863, 1.073, 5.577], [6.088, 0.724, 7.872], [2.871, 4.052, 4.159], [6.391, 4.864, 1.664], [7.475, 7.953, 0.516], [7.195, 0.074, 3.222], [1.443, 6.233, 5.209], [4.959, 4.84, 8.064], [3.835, 8.478, 4.174], [7.65, 6.017, 9.109], [0.893, 5.789, 2.735], [7.53, 3.551, 7.23], [7.289, 3.922, 4.02], [0.704, 7.152, 7.822], [8.328, 8.515, 2.852], [9.164, 0.217, 0.831], [6.738, 9.255, 5.668], [5.539, 8.811, 2.017], [9.939, 3.359, 8.145], [10.466, 7.976, 0.8], [10.015, 3.598, 2.722], [1.5, 3.07, 1.511], [8.901, 0.819, 8.262], [3.966, 3.729, 0.199], [6.085, 0.327, 0.288], [9.073, 5.82, 1.467], [3.354, 10.08, 7.911], [9.58, 3.612, 5.343], [1.41, 3.817, 6.378], [5.207, 3.377, 5.495], [8.949, 9.046, 9.064], [3.527, 9.643, 0.296], [1.959, 0.222, 2.929], [3.655, 1.358, 1.471], [4.232, 1.566, 9.553], [4.946, 2.969, 2.823], [1.607, 3.993, 9.68], [3.272, 7.58, 9.412], [3.616, 2.686, 7.385], [1.474, 8.978, 6.108], [6.245, 8.81, 8.658], [2.333, 8.283, 2.203], [4.208, 5.974, 5.049], [2.635, 5.613, 7.832], [1.225, 1.384, 8.871], [6.752, 6.432, 6.448], [9.222, 3.38, 0.342], [0.003, 8.593, 4.111], [0.411, 0.931, 6.367], [0.957, 0.769, 0.582], [9.337, 6.277, 4.447], [9.171, 9.037, 6.318], [1.89, 6.147, 0.337], [6.374, 6.579, 3.703], [4.127, 6.039, 2.384], [5.203, 6.368, 10.31], [9.895, 0.44, 3.745], [4.745, 0.643, 3.706], [2.795, 0.895, 5.291], [1.084, 9.265, 9.291], [6.601, 3.087, 9.699], [1.059, 2.246, 3.949], [10.088, 5.507, 9.694]], "Zr": [[3.111, 2.028, 3.468], [7.453, 9.897, 1.371], [5.948, 6.874, 1.496], [2.715, 6.799, 3.593], [7.624, 9.927, 7.564], [8.099, 5.106, 5.651], [8.492, 9.729, 4.469], [3.399, 5.366, 9.808], [9.04, 7.314, 10.037], [4.826, 10.219, 9.382], [8.397, 4.079, 9.195], [0.405, 4.727, 0.86], [5.481, 7.762, 5.176], [2.546, 8.114, 7.618], [2.389, 1.119, 7.241], [10.32, 0.054, 9.653], [0.638, 5.007, 7.962], [5.419, 2.37, 0.746], [5.676, 2.743, 7.863], [1.929, 8.237, 0.195], [1.061, 10.462, 4.716], [5.263, 4.776, 3.692], [3.819, 9.836, 2.353], [5.85, 6.709, 8.303], [0.045, 1.56, 2.189], [9.389, 2.058, 6.622], [2.37, 2.156, 10.465], [3.407, 4.436, 6.274], [0.667, 4.237, 4.361], [6.413, 1.77, 3.988]]}}, "structure_relaxed_by_dft": {"cubic_cell_side_angstrom": 10.612, "positions_angstrom": {"Hf": [[10.487, 7.448, 5.965], [9.906, 7.264, 2.684], [8.132, 3.983, 2.061]], "O": [[7.189, 2.196, 1.988], [9.543, 5.77, 6.904], [4.449, 7.659, 6.974], [7.859, 1.064, 5.57], [6.081, 0.73, 7.869], [2.87, 4.066, 4.147], [6.369, 4.825, 1.653], [7.474, 7.946, 0.502], [7.186, 0.063, 3.216], [1.441, 6.218, 5.214], [4.943, 4.842, 8.064], [3.832, 8.476, 4.164], [7.645, 6.018, 9.099], [0.891, 5.783, 2.728], [7.523, 3.547, 7.217], [7.286, 3.911, 4.014], [0.683, 7.15, 7.823], [8.313, 8.493, 2.849], [9.164, 0.219, 0.828], [6.737, 9.24, 5.668], [5.536, 8.795, 2.014], [9.933, 3.348, 8.14], [10.452, 7.98, 0.804], [10.01, 3.59, 2.718], [1.521, 3.058, 1.521], [8.893, 0.829, 8.251], [3.96, 3.729, 0.211], [6.074, 0.329, 0.293], [9.053, 5.816, 1.466], [3.332, 10.084, 7.912], [9.568, 3.611, 5.342], [1.412, 3.802, 6.377], [5.206, 3.395, 5.497], [8.933, 9.049, 9.048], [3.515, 9.649, 0.291], [1.941, 0.235, 2.908], [3.662, 1.352, 1.47], [4.249, 1.588, 9.54], [4.946, 2.955, 2.825], [1.608, 3.987, 9.676], [3.289, 7.575, 9.413], [3.611, 2.691, 7.367], [1.485, 8.948, 6.083], [6.23, 8.812, 8.654], [2.313, 8.287, 2.21], [4.198, 5.979, 5.043], [2.624, 5.622, 7.833], [1.227, 1.389, 8.855], [6.744, 6.436, 6.452], [9.226, 3.375, 0.345], [10.607, 8.575, 4.11], [0.408, 0.916, 6.349], [0.97, 0.76, 0.569], [9.332, 6.26, 4.44], [9.166, 9.015, 6.311], [1.881, 6.148, 0.341], [6.376, 6.555, 3.7], [4.123, 6.033, 2.375], [5.21, 6.353, 10.316], [9.89, 0.424, 3.732], [4.74, 0.639, 3.711], [2.789, 0.894, 5.271], [1.085, 9.251, 9.274], [6.602, 3.088, 9.696], [1.047, 2.243, 3.959], [10.078, 5.494, 9.688]], "Zr": [[3.099, 2.033, 3.462], [7.446, 9.889, 1.361], [5.975, 6.859, 1.502], [2.708, 6.788, 3.587], [7.615, 9.925, 7.553], [8.079, 5.101, 5.645], [8.484, 9.716, 4.462], [3.398, 5.367, 9.815], [9.045, 7.309, 10.015], [4.819, 10.216, 9.362], [8.389, 4.074, 9.188], [0.411, 4.704, 0.864], [5.468, 7.76, 5.174], [2.53, 8.115, 7.623], [2.378, 1.134, 7.219], [10.314, 0.063, 9.636], [0.634, 5.001, 7.962], [5.431, 2.386, 0.747], [5.662, 2.747, 7.857], [1.926, 8.239, 0.203], [1.061, 10.439, 4.705], [5.243, 4.761, 3.686], [3.821, 9.837, 2.347], [5.838, 6.718, 8.304], [0.053, 1.542, 2.184], [9.379, 2.059, 6.615], [2.386, 2.151, 10.457], [3.399, 4.454, 6.277], [0.659, 4.23, 4.358], [6.413, 1.761, 3.989]]}}, "run_times": ["melt and quench on the learned potential PET-MAD-S 1.6 (with VASP's single points, to correct its pressure), 6 runs (99 to 102 atoms): 4,714 to 11,367 s each on 4 vCPUs (AMD EPYC).", "r²SCAN+rVV10 relaxation in VASP, 6 runs (99 to 102 atoms): 262 to 916 s each on 16 vCPUs (AMD EPYC, Intel Xeon).", "r²SCAN response to a field in VASP, 4 runs (99 to 102 atoms): 1,298 to 2,363 s each on 16 vCPUs (AMD EPYC, Intel Xeon).", "r²SCAN+rVV10 force constants in VASP, 4 runs (99 to 102 atoms): 503 to 746 s each on 16 vCPUs (AMD EPYC).", "r²SCAN+rVV10 elastic constants in VASP, 6 runs (99 to 102 atoms): 731 to 1,259 s each on 16 vCPUs (AMD EPYC, Intel Xeon).", "HSE06 levels in VASP, 4 runs (99 to 102 atoms): 196 to 412 s each on 16 vCPUs (AMD EPYC, Intel Xeon).", "r²SCAN optical spectrum in VASP, 4 runs (99 to 102 atoms): 774 to 1,554 s each on 16 vCPUs (AMD EPYC, Intel Xeon)."]}